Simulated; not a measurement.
{"material": "amorphous Si₀.₈Al₀.₂N₁.₂₇ on GaN", "family": "amorphous insulators on GaN and silicon carbide", "design": {"channel": "GaN", "host": "Si", "guest": "Al", "share": 0.2, "nitrogen": 1}, "what": "one periodic stack of amorphous Si₀.₈Al₀.₂N₁.₂₇ and GaN(0001), with two interfaces", "formula": "Al13Ga120H18N207Si51", "method": "Quenched from the melt with the learned potential PET-MAD, and partly relaxed in r²SCAN with the channel's inner planes held. The barriers use this stack's line-up, HSE06 edges for the channel, and dielectric-dependent PBE0 edges for the vibrating glass. The channel is two mirrored halves, whose backs are capped with hydrogen and face each other across a gap.", "check_against_measurements": {"summary": "Barriers for holes were compared with 18 photoemission values from three groups, mostly of simple oxides on GaN. A change of insulator within one group's values was 0.63 eV off, against 1.03 eV for predicting no change, but among the metal oxides alone it was hardly better than predicting no change. Barriers for electrons failed the same check (1.6 eV off, no better than no change), and oxynitrides, the interface's own dipole and the other properties are unchecked.", "properties": {"barrier for holes": {"bar": "missed, with an error in a change of 0.63 eV, where 0.5 was allowed and predicting no change gives 1.03", "least_change_taken_as_resolved": "0.65 eV"}}, "failed": {"barrier for electrons": "an error in a change of 1.63 eV, against a bar of 0.50 and 1.60 for predicting no change"}}, "known_limit": "Against 12 measured cases on GaN and SiC, ten of this method's conduction edges were within about 0.8 eV, as often high as low. MgO's was about 3 eV too low, and that of an oxide of Al and Ti 1.5 eV too high. So a change in the barrier for electrons between insulators was no better than predicting none.", "caveats": ["By our own rule, a cell is partly crystallised if its cations' strongest Bragg peak is over half a perfect crystal's. Glassy ones have 0.15 to 0.4 of it, and some lie between.", "The hybrid's gaps of these glasses can miss those of real films by about 2 eV either way. Silica's is 9.9 eV against a measured 8.9 (Afanas'ev and Stesmans, 2000), and MgO's barriers on GaN are 2.3 eV for holes and 0.1 for electrons, against a measured 1.2 and 2.8 (Supardan and colleagues, 2019)."], "against_photoemission": "This very pair wasn't compared. In the check's Si₃N₄ on GaN, the barrier for holes is 0.53 eV above one group's measured value. This design may miss by another amount.", "quench_ps": 13.8, "partly_crystallised": false, "strongest_bragg_peak_of_the_cations": 0.168, "barriers_ev": {"electrons": 1.724, "holes": 0.027}, "r2scan_gap_at_one_k_point_ev": 1.408, "largest_force_left_ev_angstrom": 0.076, "structure_from_learned_potential": {"lattice_angstrom": [[9.567, 5.524, 0.0], [-9.567, 5.524, 0.0], [0.0, 0.0, 47.521]], "sites_fractional": [["Ga", 0.0078, 0.507, 0.588], ["Ga", 0.1665, 0.8333, 0.59], ["Ga", 0.0072, 0.0031, 0.5905], ["Ga", 0.1714, 0.3329, 0.5863], ["Ga", 0.3368, 0.6637, 0.5948], ["Ga", 0.3337, 0.1697, 0.5896], ["Ga", 0.5016, 0.4994, 0.5866], ["Ga", 0.6802, 0.8418, 0.5902], ["Ga", 0.4973, 0.004, 0.5968], ["Ga", 0.6641, 0.3271, 0.5902], ["Ga", 0.8364, 0.663, 0.589], ["Ga", 0.8458, 0.1795, 0.5949], ["N", 0.1793, 0.6757, 0.5762], ["N", 0.3357, 0.0008, 0.578], ["N", 0.1678, 0.1636, 0.5748], ["N", 0.3365, 0.5056, 0.576], ["N", 0.504, 0.8378, 0.5812], ["N", 0.5005, 0.332, 0.5749], ["N", 0.673, 0.6725, 0.5753], ["N", 0.8428, 0.0115, 0.579], ["N", 0.6696, 0.1606, 0.5803], ["N", 0.834, 0.4929, 0.5754], ["N", 0.0011, 0.8343, 0.5769], ["N", 0.0017, 0.335, 0.576], ["Ga", 0.1693, 0.6682, 0.5356], ["Ga", 0.3344, 0.0, 0.5366], ["Ga", 0.1671, 0.1657, 0.5347], ["Ga", 0.3339, 0.5022, 0.5352], ["Ga", 0.4994, 0.8341, 0.5378], ["Ga", 0.5, 0.3327, 0.5348], ["Ga", 0.668, 0.668, 0.535], ["Ga", 0.835, 0.0025, 0.5365], ["Ga", 0.6669, 0.1649, 0.5374], ["Ga", 0.833, 0.4985, 0.5352], ["Ga", 0.0002, 0.8334, 0.5356], ["Ga", 0.9987, 0.3328, 0.5355], ["N", 0.0, 0.5, 0.5223], ["N", 0.1667, 0.8333, 0.5223], ["N", 0.0, 0.0, 0.5223], ["N", 0.1667, 0.3333, 0.5223], ["N", 0.3333, 0.6667, 0.5223], ["N", 0.3333, 0.1667, 0.5223], ["N", 0.5, 0.5, 0.5223], ["N", 0.6667, 0.8333, 0.5223], ["N", 0.5, 0.0, 0.5223], ["N", 0.6667, 0.3333, 0.5223], ["N", 0.8333, 0.6667, 0.5223], ["N", 0.8333, 0.1667, 0.5223], ["Ga", 0.0, 0.5, 0.4811], ["Ga", 0.1667, 0.8333, 0.4811], ["Ga", 0.0, 0.0, 0.4811], ["Ga", 0.1667, 0.3333, 0.4811], ["Ga", 0.3333, 0.6667, 0.4811], ["Ga", 0.3333, 0.1667, 0.4811], ["Ga", 0.5, 0.5, 0.4811], ["Ga", 0.6667, 0.8333, 0.4811], ["Ga", 0.5, 0.0, 0.4811], ["Ga", 0.6667, 0.3333, 0.4811], ["Ga", 0.8333, 0.6667, 0.4811], ["Ga", 0.8333, 0.1667, 0.4811], ["N", 0.1667, 0.6667, 0.4676], ["N", 0.3333, 1.0, 0.4676], ["N", 0.1667, 0.1667, 0.4676], ["N", 0.3333, 0.5, 0.4676], ["N", 0.5, 0.8333, 0.4676], ["N", 0.5, 0.3333, 0.4676], ["N", 0.6667, 0.6667, 0.4676], ["N", 0.8333, 1.0, 0.4676], ["N", 0.6667, 0.1667, 0.4676], ["N", 0.8333, 0.5, 0.4676], ["N", 0.0, 0.8333, 0.4676], ["N", 1.0, 0.3333, 0.4676], ["Ga", 0.1667, 0.6667, 0.4265], ["Ga", 0.3333, 1.0, 0.4265], ["Ga", 0.1667, 0.1667, 0.4265], ["Ga", 0.3333, 0.5, 0.4265], ["Ga", 0.5, 0.8333, 0.4265], ["Ga", 0.5, 0.3333, 0.4265], ["Ga", 0.6667, 0.6667, 0.4265], ["Ga", 0.8333, 1.0, 0.4265], ["Ga", 0.6667, 0.1667, 0.4265], ["Ga", 0.8333, 0.5, 0.4265], ["Ga", 0.0, 0.8333, 0.4265], ["Ga", 1.0, 0.3333, 0.4265], ["N", 0.0, 0.5, 0.413], ["N", 0.1667, 0.8333, 0.413], ["N", 0.0, 0.0, 0.413], ["N", 0.1667, 0.3333, 0.413], ["N", 0.3333, 0.6667, 0.413], ["N", 0.3333, 0.1667, 0.413], ["N", 0.5, 0.5, 0.413], ["N", 0.6667, 0.8333, 0.413], ["N", 0.5, 0.0, 0.413], ["N", 0.6667, 0.3333, 0.413], ["N", 0.8333, 0.6667, 0.413], ["N", 0.8333, 0.1667, 0.413], ["Ga", 0.0, 0.5, 0.3718], ["Ga", 0.1667, 0.8333, 0.3718], ["Ga", 0.0, 0.0, 0.3718], ["Ga", 0.1667, 0.3333, 0.3718], ["Ga", 0.3333, 0.6667, 0.3718], ["Ga", 0.3333, 0.1667, 0.3718], ["Ga", 0.5, 0.5, 0.3718], ["Ga", 0.6667, 0.8333, 0.3718], ["Ga", 0.5, 0.0, 0.3718], ["Ga", 0.6667, 0.3333, 0.3718], ["Ga", 0.8333, 0.6667, 0.3718], ["Ga", 0.8333, 0.1667, 0.3718], ["N", 0.1667, 0.6667, 0.3583], ["N", 0.3333, 1.0, 0.3583], ["N", 0.1667, 0.1667, 0.3583], ["N", 0.3333, 0.5, 0.3583], ["N", 0.5, 0.8333, 0.3583], ["N", 0.5, 0.3333, 0.3583], ["N", 0.6667, 0.6667, 0.3583], ["N", 0.8333, 1.0, 0.3583], ["N", 0.6667, 0.1667, 0.3583], ["N", 0.8333, 0.5, 0.3583], ["N", 0.0, 0.8333, 0.3583], ["N", 1.0, 0.3333, 0.3583], ["H", 0.3333, 1.0, 0.3369], ["H", 0.1667, 0.1667, 0.3369], ["H", 0.3333, 0.5, 0.3369], ["H", 0.5, 0.8333, 0.3369], ["H", 0.6667, 0.6667, 0.3369], ["H", 0.6667, 0.1667, 0.3369], ["H", 0.8333, 0.5, 0.3369], ["H", 0.0, 0.8333, 0.3369], ["H", 1.0, 0.3333, 0.3369], ["Ga", 0.9969, 0.5001, 0.0016], ["Ga", 0.1694, 0.8392, 0.9994], ["Ga", 0.006, 0.0034, 0.0024], ["Ga", 0.1662, 0.3332, 0.0003], ["Ga", 0.3302, 0.6631, 0.0], ["Ga", 0.3395, 0.1683, 0.9979], ["Ga", 0.4934, 0.495, 0.9977], ["Ga", 0.6709, 0.833, 0.9995], ["Ga", 0.5101, 0.0052, 0.001], ["Ga", 0.6661, 0.3467, 0.9979], ["Ga", 0.8403, 0.6741, 0.9998], ["Ga", 0.8379, 0.1707, 0.0013], ["N", 0.1654, 0.6699, 0.0133], ["N", 0.3386, 0.001, 0.0133], ["N", 0.174, 0.1703, 0.0137], ["N", 0.3323, 0.5002, 0.0143], ["N", 0.5033, 0.8318, 0.0121], ["N", 0.4991, 0.3347, 0.0139], ["N", 0.6656, 0.6654, 0.0113], ["N", 0.8315, 0.9999, 0.0137], ["N", 0.6731, 0.1783, 0.0127], ["N", 0.8338, 0.505, 0.0141], ["N", 0.0056, 0.8374, 0.0148], ["N", 0.001, 0.3358, 0.0145], ["Ga", 0.1667, 0.6676, 0.0545], ["Ga", 0.3335, 0.0006, 0.0543], ["Ga", 0.1692, 0.168, 0.0546], ["Ga", 0.3336, 0.4997, 0.0546], ["Ga", 0.5001, 0.8326, 0.0544], ["Ga", 0.4997, 0.3333, 0.0542], ["Ga", 0.6658, 0.6655, 0.0539], ["Ga", 0.8327, 0.9997, 0.0551], ["Ga", 0.6678, 0.1696, 0.0543], ["Ga", 0.8326, 0.5, 0.0547], ["Ga", 0.0011, 0.8333, 0.0552], ["Ga", 0.0008, 0.334, 0.0552], ["N", 0.0, 0.5, 0.0681], ["N", 0.1667, 0.8333, 0.0681], ["N", 0.0, 0.0, 0.0681], ["N", 0.1667, 0.3333, 0.0681], ["N", 0.3333, 0.6667, 0.0681], ["N", 0.3333, 0.1667, 0.0681], ["N", 0.5, 0.5, 0.0681], ["N", 0.6667, 0.8333, 0.0681], ["N", 0.5, 0.0, 0.0681], ["N", 0.6667, 0.3333, 0.0681], ["N", 0.8333, 0.6667, 0.0681], ["N", 0.8333, 0.1667, 0.0681], ["Ga", 0.0, 0.5, 0.1093], ["Ga", 0.1667, 0.8333, 0.1093], ["Ga", 0.0, 0.0, 0.1093], ["Ga", 0.1667, 0.3333, 0.1093], ["Ga", 0.3333, 0.6667, 0.1093], ["Ga", 0.3333, 0.1667, 0.1093], ["Ga", 0.5, 0.5, 0.1093], ["Ga", 0.6667, 0.8333, 0.1093], ["Ga", 0.5, 0.0, 0.1093], ["Ga", 0.6667, 0.3333, 0.1093], ["Ga", 0.8333, 0.6667, 0.1093], ["Ga", 0.8333, 0.1667, 0.1093], ["N", 0.1667, 0.6667, 0.1228], ["N", 0.3333, 1.0, 0.1228], ["N", 0.1667, 0.1667, 0.1228], ["N", 0.3333, 0.5, 0.1228], ["N", 0.5, 0.8333, 0.1228], ["N", 0.5, 0.3333, 0.1228], ["N", 0.6667, 0.6667, 0.1228], ["N", 0.8333, 1.0, 0.1228], ["N", 0.6667, 0.1667, 0.1228], ["N", 0.8333, 0.5, 0.1228], ["N", 0.0, 0.8333, 0.1228], ["N", 1.0, 0.3333, 0.1228], ["Ga", 0.1667, 0.6667, 0.164], ["Ga", 0.3333, 1.0, 0.164], ["Ga", 0.1667, 0.1667, 0.164], ["Ga", 0.3333, 0.5, 0.164], ["Ga", 0.5, 0.8333, 0.164], ["Ga", 0.5, 0.3333, 0.164], ["Ga", 0.6667, 0.6667, 0.164], ["Ga", 0.8333, 1.0, 0.164], ["Ga", 0.6667, 0.1667, 0.164], ["Ga", 0.8333, 0.5, 0.164], ["Ga", 0.0, 0.8333, 0.164], ["Ga", 1.0, 0.3333, 0.164], ["N", 0.0, 0.5, 0.1774], ["N", 0.1667, 0.8333, 0.1774], ["N", 0.0, 0.0, 0.1774], ["N", 0.1667, 0.3333, 0.1774], ["N", 0.3333, 0.6667, 0.1774], ["N", 0.3333, 0.1667, 0.1774], ["N", 0.5, 0.5, 0.1774], ["N", 0.6667, 0.8333, 0.1774], ["N", 0.5, 0.0, 0.1774], ["N", 0.6667, 0.3333, 0.1774], ["N", 0.8333, 0.6667, 0.1774], ["N", 0.8333, 0.1667, 0.1774], ["Ga", 0.0, 0.5, 0.2186], ["Ga", 0.1667, 0.8333, 0.2186], ["Ga", 0.0, 0.0, 0.2186], ["Ga", 0.1667, 0.3333, 0.2186], ["Ga", 0.3333, 0.6667, 0.2186], ["Ga", 0.3333, 0.1667, 0.2186], ["Ga", 0.5, 0.5, 0.2186], ["Ga", 0.6667, 0.8333, 0.2186], ["Ga", 0.5, 0.0, 0.2186], ["Ga", 0.6667, 0.3333, 0.2186], ["Ga", 0.8333, 0.6667, 0.2186], ["Ga", 0.8333, 0.1667, 0.2186], ["N", 0.1667, 0.6667, 0.2321], ["N", 0.3333, 1.0, 0.2321], ["N", 0.1667, 0.1667, 0.2321], ["N", 0.3333, 0.5, 0.2321], ["N", 0.5, 0.8333, 0.2321], ["N", 0.5, 0.3333, 0.2321], ["N", 0.6667, 0.6667, 0.2321], ["N", 0.8333, 1.0, 0.2321], ["N", 0.6667, 0.1667, 0.2321], ["N", 0.8333, 0.5, 0.2321], ["N", 0.0, 0.8333, 0.2321], ["N", 1.0, 0.3333, 0.2321], ["H", 0.3333, 1.0, 0.2535], ["H", 0.1667, 0.1667, 0.2535], ["H", 0.3333, 0.5, 0.2535], ["H", 0.5, 0.8333, 0.2535], ["H", 0.6667, 0.6667, 0.2535], ["H", 0.6667, 0.1667, 0.2535], ["H", 0.8333, 0.5, 0.2535], ["H", 0.0, 0.8333, 0.2535], ["H", 1.0, 0.3333, 0.2535], ["Si", 0.9182, 0.3422, 0.9417], ["Al", 0.3974, 0.5979, 0.8858], ["N", 0.9207, 0.8163, 0.6673], ["N", 0.5148, 0.7935, 0.8137], ["N", 0.8867, 0.7039, 0.9605], ["N", 0.0186, 0.562, 0.8627], ["N", 0.6339, 0.2061, 0.8188], ["Si", 0.1648, 0.6572, 0.9494], ["Si", 0.1041, 0.6484, 0.6493], ["Si", 0.5946, 0.9719, 0.7582], ["N", 0.8047, 0.8736, 0.8227], ["N", 0.0096, 0.5057, 0.8136], ["Si", 0.2171, 0.95, 0.7116], ["N", 0.0081, 0.141, 0.9136], ["N", 0.1697, 0.4667, 0.6708], ["Si", 0.0883, 0.8497, 0.7916], ["Al", 0.5847, 0.492, 0.7782], ["N", 0.6257, 0.951, 0.7237], ["N", 0.5038, 0.3365, 0.909], ["Si", 0.917, 0.4517, 0.6989], ["Si", 0.6597, 0.4804, 0.6358], ["Al", 0.3207, 0.8778, 0.7698], ["N", 0.858, 0.1704, 0.9591], ["N", 0.8259, 0.6073, 0.626], ["N", 0.2805, 0.6124, 0.9616], ["Si", 0.3066, 0.2342, 0.7001], ["Al", 0.6747, 0.3503, 0.9052], ["N", 0.2664, 0.0045, 0.7908], ["N", 0.5345, 0.5178, 0.626], ["N", 0.9863, 0.3743, 0.906], ["N", 0.2989, 0.5199, 0.7931], ["Al", 0.1419, 0.3195, 0.9007], ["Si", 0.4181, 0.5202, 0.722], ["Si", 0.1215, 0.5125, 0.8434], ["N", 0.7441, 0.2636, 0.9297], ["N", 0.0829, 0.529, 0.6246], ["N", 0.2621, 0.7415, 0.667], ["N", 0.0184, 0.2879, 0.7835], ["Si", 0.3211, 0.6247, 0.6694], ["N", 0.9874, 0.5464, 0.7309], ["Si", 0.6515, 0.3249, 0.8443], ["N", 0.439, 0.8027, 0.7627], ["Si", 0.9381, 0.8887, 0.741], ["N", 0.7093, 0.8244, 0.6318], ["N", 0.9324, 0.298, 0.6963], ["Si", 0.4883, 0.3409, 0.9453], ["Si", 0.9331, 0.5857, 0.8342], ["N", 0.8089, 0.8932, 0.8856], ["N", 0.6143, 0.3131, 0.6294], ["N", 0.0529, 0.8456, 0.7258], ["N", 0.523, 0.0795, 0.764], ["N", 0.0373, 0.8946, 0.914], ["N", 0.4096, 0.6704, 0.6372], ["Si", 0.3853, 0.0117, 0.9484], ["Si", 0.8129, 0.4672, 0.7439], ["N", 0.0212, 0.0618, 0.8594], ["N", 0.167, 0.195, 0.6777], ["Si", 0.4373, 0.6659, 0.783], ["Si", 0.181, 0.363, 0.8044], ["N", 0.7598, 0.4982, 0.8421], ["N", 0.5037, 0.7746, 0.9004], ["N", 0.2964, 0.1147, 0.7252], ["Si", 0.8594, 0.6429, 0.661], ["Si", 0.6925, 0.9295, 0.813], ["N", 0.7297, 0.0096, 0.7806], ["N", 0.4276, 0.4463, 0.9598], ["N", 0.3113, 0.1693, 0.6294], ["N", 0.8369, 0.524, 0.9107], ["Si", 0.4758, 0.914, 0.8965], ["N", 0.2525, 0.2733, 0.877], ["N", 0.4616, 0.9299, 0.8601], ["Si", 0.8321, 0.758, 0.8049], ["N", 0.1329, 0.7449, 0.7733], ["N", 0.4968, 0.2942, 0.7816], ["Si", 0.8451, 0.9671, 0.8527], ["Al", 0.4294, 0.8021, 0.7216], ["Si", 0.6118, 0.4088, 0.6946], ["N", 0.7904, 0.3486, 0.7714], ["Si", 0.8631, 0.1768, 0.6706], ["N", 0.5071, 0.5361, 0.8697], ["N", 0.5139, 0.6015, 0.7561], ["N", 0.7457, 0.8418, 0.9407], ["N", 0.9332, 0.0452, 0.735], ["Al", 0.6161, 0.5428, 0.8411], ["Si", 0.4177, 0.781, 0.8424], ["N", 0.5326, 0.0134, 0.961], ["N", 0.2207, 0.9617, 0.6754], ["N", 0.6865, 0.2482, 0.8729], ["N", 0.2146, 0.8442, 0.9581], ["Si", 0.0982, 0.7229, 0.7384], ["N", 0.7446, 0.3925, 0.7111], ["Si", 0.6804, 0.8628, 0.91], ["Si", 0.7771, 0.9524, 0.7148], ["N", 0.1331, 0.3193, 0.9596], ["N", 0.4621, 0.2677, 0.6801], ["N", 0.4064, 0.6482, 0.7019], ["Si", 0.3055, 0.9004, 0.6533], ["N", 0.6623, 0.6195, 0.806], ["N", 0.2843, 0.4804, 0.9128], ["N", 0.5575, 0.4994, 0.7148], ["Si", 0.1519, 0.2237, 0.8481], ["Si", 0.8266, 0.5425, 0.9466], ["Al", 0.3692, 0.2071, 0.8138], ["N", 0.967, 0.5813, 0.6728], ["Si", 0.0828, 0.9112, 0.6523], ["N", 0.7479, 0.0408, 0.8422], ["Si", 0.6839, 0.099, 0.9429], ["N", 0.7756, 0.7974, 0.7236], ["N", 0.3555, 0.9548, 0.9133], ["N", 0.2192, 0.2344, 0.8145], ["N", 0.6942, 0.5311, 0.6699], ["N", 0.2794, 0.8428, 0.7257], ["N", 0.6639, 0.0229, 0.9093], ["N", 0.9731, 0.7459, 0.8195], ["N", 0.0053, 0.007, 0.9635], ["N", 0.0244, 0.0159, 0.6336], ["N", 0.8202, 0.0091, 0.6786], ["Al", 0.3761, 0.1342, 0.7596], ["Si", 0.0114, 0.1506, 0.9495], ["Si", 0.9383, 0.3804, 0.7896], ["Si", 0.8544, 0.9149, 0.6525], ["N", 0.9467, 0.8644, 0.7769], ["Si", 0.4614, 0.1938, 0.6458], ["Si", 0.9058, 0.8528, 0.945], ["N", 0.4539, 0.0282, 0.6386], ["Si", 0.1666, 0.8511, 0.92], ["N", 0.9002, 0.2369, 0.6377], ["Si", 0.4306, 0.3602, 0.8781], ["Si", 0.9898, 0.5404, 0.8977], ["Al", 0.1297, 0.3269, 0.6962], ["Si", 0.6699, 0.6355, 0.7353], ["Si", 0.9886, 0.9995, 0.8944], ["Si", 0.2916, 0.4691, 0.9475], ["N", 0.28, 0.3595, 0.7188], ["N", 0.4851, 0.3062, 0.8462], ["Si", 0.6193, 0.23, 0.7844], ["N", 0.1265, 0.6789, 0.9154], ["N", 0.9757, 0.5045, 0.9596], ["N", 0.7482, 0.5669, 0.7556], ["Si", 0.079, 0.3884, 0.64], ["N", 0.6636, 0.4178, 0.9602], ["N", 0.1402, 0.8141, 0.6317], ["N", 0.2913, 0.6308, 0.8542], ["Al", 0.6194, 0.0903, 0.8482], ["Si", 0.5587, 0.6721, 0.6356], ["N", 0.3863, 0.1638, 0.9584], ["Al", 0.8031, 0.2107, 0.8949], ["N", 0.1067, 0.3524, 0.8396], ["Si", 0.1801, 0.192, 0.6421], ["Al", 0.9135, 0.1121, 0.7685], ["N", 0.1677, 0.3183, 0.6251]]}, "structure_after_r2scan": {"lattice_angstrom": [[9.567, 5.524, 0.0], [-9.567, 5.524, 0.0], [0.0, 0.0, 47.521]], "sites_fractional": [["Ga", 0.0047, 0.5045, 0.5882], ["Ga", 0.164, 0.8309, 0.5902], ["Ga", 0.0045, 0.0009, 0.5907], ["Ga", 0.1687, 0.331, 0.5867], ["Ga", 0.3357, 0.6616, 0.5948], ["Ga", 0.3307, 0.1676, 0.5898], ["Ga", 0.4996, 0.4971, 0.5867], ["Ga", 0.6771, 0.8387, 0.5904], ["Ga", 0.4942, 0.0017, 0.5968], ["Ga", 0.6617, 0.3249, 0.5905], ["Ga", 0.8334, 0.6609, 0.5893], ["Ga", 0.8432, 0.1772, 0.5951], ["N", 0.177, 0.6734, 0.5765], ["N", 0.3332, 0.999, 0.5781], ["N", 0.1652, 0.1619, 0.5749], ["N", 0.3346, 0.5031, 0.5761], ["N", 0.5023, 0.8361, 0.5811], ["N", 0.4985, 0.3297, 0.575], ["N", 0.6707, 0.6705, 0.5752], ["N", 0.8401, 0.0087, 0.5792], ["N", 0.667, 0.1587, 0.5803], ["N", 0.8313, 0.4911, 0.5756], ["N", 0.9987, 0.8324, 0.577], ["N", 0.9995, 0.3332, 0.5761], ["Ga", 0.1693, 0.6682, 0.5358], ["Ga", 0.3341, 0.9998, 0.5367], ["Ga", 0.1668, 0.1655, 0.5348], ["Ga", 0.3336, 0.5019, 0.5353], ["Ga", 0.4992, 0.834, 0.5378], ["Ga", 0.4998, 0.3325, 0.5349], ["Ga", 0.6679, 0.6678, 0.5351], ["Ga", 0.8347, 0.0023, 0.5367], ["Ga", 0.6667, 0.1646, 0.5375], ["Ga", 0.8326, 0.4983, 0.5353], ["Ga", 0.9999, 0.8333, 0.5358], ["Ga", 0.9985, 0.3325, 0.5356], ["N", 0.0, 0.5, 0.5223], ["N", 0.1667, 0.8333, 0.5223], ["N", 0.0, 0.0, 0.5223], ["N", 0.1667, 0.3333, 0.5223], ["N", 0.3333, 0.6667, 0.5223], ["N", 0.3333, 0.1667, 0.5223], ["N", 0.5, 0.5, 0.5223], ["N", 0.6667, 0.8333, 0.5223], ["N", 0.5, 0.0, 0.5223], ["N", 0.6667, 0.3333, 0.5223], ["N", 0.8333, 0.6667, 0.5223], ["N", 0.8333, 0.1667, 0.5223], ["Ga", 0.0, 0.5, 0.4811], ["Ga", 0.1667, 0.8333, 0.4811], ["Ga", 0.0, 0.0, 0.4811], ["Ga", 0.1667, 0.3333, 0.4811], ["Ga", 0.3333, 0.6667, 0.4811], ["Ga", 0.3333, 0.1667, 0.4811], ["Ga", 0.5, 0.5, 0.4811], ["Ga", 0.6667, 0.8333, 0.4811], ["Ga", 0.5, 0.0, 0.4811], ["Ga", 0.6667, 0.3333, 0.4811], ["Ga", 0.8333, 0.6667, 0.4811], ["Ga", 0.8333, 0.1667, 0.4811], ["N", 0.1667, 0.6667, 0.4676], ["N", 0.3333, 1.0, 0.4676], ["N", 0.1667, 0.1667, 0.4676], ["N", 0.3333, 0.5, 0.4676], ["N", 0.5, 0.8333, 0.4676], ["N", 0.5, 0.3333, 0.4676], ["N", 0.6667, 0.6667, 0.4676], ["N", 0.8333, 1.0, 0.4676], ["N", 0.6667, 0.1667, 0.4676], ["N", 0.8333, 0.5, 0.4676], ["N", 0.0, 0.8333, 0.4676], ["N", 1.0, 0.3333, 0.4676], ["Ga", 0.1667, 0.6667, 0.4265], ["Ga", 0.3333, 1.0, 0.4265], ["Ga", 0.1667, 0.1667, 0.4265], ["Ga", 0.3333, 0.5, 0.4265], ["Ga", 0.5, 0.8333, 0.4265], ["Ga", 0.5, 0.3333, 0.4265], ["Ga", 0.6667, 0.6667, 0.4265], ["Ga", 0.8333, 1.0, 0.4265], ["Ga", 0.6667, 0.1667, 0.4265], ["Ga", 0.8333, 0.5, 0.4265], ["Ga", 0.0, 0.8333, 0.4265], ["Ga", 1.0, 0.3333, 0.4265], ["N", 0.0, 0.5, 0.413], ["N", 0.1667, 0.8333, 0.413], ["N", 0.0, 0.0, 0.413], ["N", 0.1667, 0.3333, 0.413], ["N", 0.3333, 0.6667, 0.413], ["N", 0.3333, 0.1667, 0.413], ["N", 0.5, 0.5, 0.413], ["N", 0.6667, 0.8333, 0.413], ["N", 0.5, 0.0, 0.413], ["N", 0.6667, 0.3333, 0.413], ["N", 0.8333, 0.6667, 0.413], ["N", 0.8333, 0.1667, 0.413], ["Ga", 0.0, 0.5, 0.3718], ["Ga", 0.1667, 0.8333, 0.3718], ["Ga", 0.0, 0.0, 0.3718], ["Ga", 0.1667, 0.3333, 0.3718], ["Ga", 0.3333, 0.6667, 0.3718], ["Ga", 0.3333, 0.1667, 0.3718], ["Ga", 0.5, 0.5, 0.3718], ["Ga", 0.6667, 0.8333, 0.3718], ["Ga", 0.5, 0.0, 0.3718], ["Ga", 0.6667, 0.3333, 0.3718], ["Ga", 0.8333, 0.6667, 0.3718], ["Ga", 0.8333, 0.1667, 0.3718], ["N", 0.1667, 0.6667, 0.3583], ["N", 0.3333, 1.0, 0.3583], ["N", 0.1667, 0.1667, 0.3583], ["N", 0.3333, 0.5, 0.3583], ["N", 0.5, 0.8333, 0.3583], ["N", 0.5, 0.3333, 0.3583], ["N", 0.6667, 0.6667, 0.3583], ["N", 0.8333, 1.0, 0.3583], ["N", 0.6667, 0.1667, 0.3583], ["N", 0.8333, 0.5, 0.3583], ["N", 0.0, 0.8333, 0.3583], ["N", 1.0, 0.3333, 0.3583], ["H", 0.3333, 1.0, 0.3369], ["H", 0.1667, 0.1667, 0.3369], ["H", 0.3333, 0.5, 0.3369], ["H", 0.5, 0.8333, 0.3369], ["H", 0.6667, 0.6667, 0.3369], ["H", 0.6667, 0.1667, 0.3369], ["H", 0.8333, 0.5, 0.3369], ["H", 0.0, 0.8333, 0.3369], ["H", 1.0, 0.3333, 0.3369], ["Ga", 0.9952, 0.4992, 0.0015], ["Ga", 0.1681, 0.8378, 0.9994], ["Ga", 0.0046, 0.0022, 0.0022], ["Ga", 0.1641, 0.3323, 0.0001], ["Ga", 0.3283, 0.6617, 0.9999], ["Ga", 0.3382, 0.1669, 0.9979], ["Ga", 0.4907, 0.4933, 0.9976], ["Ga", 0.6696, 0.8326, 0.9997], ["Ga", 0.5081, 0.0042, 0.0009], ["Ga", 0.6643, 0.3464, 0.9979], ["Ga", 0.8387, 0.6732, 0.9997], ["Ga", 0.8361, 0.1696, 0.0012], ["N", 0.1637, 0.6686, 0.0134], ["N", 0.337, 0.9999, 0.0133], ["N", 0.1728, 0.1699, 0.0136], ["N", 0.3303, 0.4989, 0.0142], ["N", 0.5012, 0.8308, 0.0122], ["N", 0.4975, 0.3338, 0.0139], ["N", 0.6641, 0.6642, 0.0113], ["N", 0.8308, 0.9997, 0.0138], ["N", 0.6716, 0.1773, 0.0126], ["N", 0.8326, 0.5045, 0.014], ["N", 0.0042, 0.8364, 0.0146], ["N", 0.9994, 0.3351, 0.0144], ["Ga", 0.1663, 0.6674, 0.0545], ["Ga", 0.3333, 0.0005, 0.0543], ["Ga", 0.1691, 0.1681, 0.0544], ["Ga", 0.3333, 0.4995, 0.0545], ["Ga", 0.5, 0.8325, 0.0543], ["Ga", 0.4995, 0.3332, 0.0542], ["Ga", 0.6656, 0.6654, 0.0538], ["Ga", 0.8326, 0.9997, 0.055], ["Ga", 0.6676, 0.1695, 0.0541], ["Ga", 0.8325, 0.5001, 0.0546], ["Ga", 0.001, 0.8332, 0.0551], ["Ga", 0.0006, 0.3339, 0.0551], ["N", 0.0, 0.5, 0.0681], ["N", 0.1667, 0.8333, 0.0681], ["N", 0.0, 0.0, 0.0681], ["N", 0.1667, 0.3333, 0.0681], ["N", 0.3333, 0.6667, 0.0681], ["N", 0.3333, 0.1667, 0.0681], ["N", 0.5, 0.5, 0.0681], ["N", 0.6667, 0.8333, 0.0681], ["N", 0.5, 0.0, 0.0681], ["N", 0.6667, 0.3333, 0.0681], ["N", 0.8333, 0.6667, 0.0681], ["N", 0.8333, 0.1667, 0.0681], ["Ga", 0.0, 0.5, 0.1093], ["Ga", 0.1667, 0.8333, 0.1093], ["Ga", 0.0, 0.0, 0.1093], ["Ga", 0.1667, 0.3333, 0.1093], ["Ga", 0.3333, 0.6667, 0.1093], ["Ga", 0.3333, 0.1667, 0.1093], ["Ga", 0.5, 0.5, 0.1093], ["Ga", 0.6667, 0.8333, 0.1093], ["Ga", 0.5, 0.0, 0.1093], ["Ga", 0.6667, 0.3333, 0.1093], ["Ga", 0.8333, 0.6667, 0.1093], ["Ga", 0.8333, 0.1667, 0.1093], ["N", 0.1667, 0.6667, 0.1228], ["N", 0.3333, 1.0, 0.1228], ["N", 0.1667, 0.1667, 0.1228], ["N", 0.3333, 0.5, 0.1228], ["N", 0.5, 0.8333, 0.1228], ["N", 0.5, 0.3333, 0.1228], ["N", 0.6667, 0.6667, 0.1228], ["N", 0.8333, 1.0, 0.1228], ["N", 0.6667, 0.1667, 0.1228], ["N", 0.8333, 0.5, 0.1228], ["N", 0.0, 0.8333, 0.1228], ["N", 1.0, 0.3333, 0.1228], ["Ga", 0.1667, 0.6667, 0.164], ["Ga", 0.3333, 1.0, 0.164], ["Ga", 0.1667, 0.1667, 0.164], ["Ga", 0.3333, 0.5, 0.164], ["Ga", 0.5, 0.8333, 0.164], ["Ga", 0.5, 0.3333, 0.164], ["Ga", 0.6667, 0.6667, 0.164], ["Ga", 0.8333, 1.0, 0.164], ["Ga", 0.6667, 0.1667, 0.164], ["Ga", 0.8333, 0.5, 0.164], ["Ga", 0.0, 0.8333, 0.164], ["Ga", 1.0, 0.3333, 0.164], ["N", 0.0, 0.5, 0.1774], ["N", 0.1667, 0.8333, 0.1774], ["N", 0.0, 0.0, 0.1774], ["N", 0.1667, 0.3333, 0.1774], ["N", 0.3333, 0.6667, 0.1774], ["N", 0.3333, 0.1667, 0.1774], ["N", 0.5, 0.5, 0.1774], ["N", 0.6667, 0.8333, 0.1774], ["N", 0.5, 0.0, 0.1774], ["N", 0.6667, 0.3333, 0.1774], ["N", 0.8333, 0.6667, 0.1774], ["N", 0.8333, 0.1667, 0.1774], ["Ga", 0.0, 0.5, 0.2186], ["Ga", 0.1667, 0.8333, 0.2186], ["Ga", 0.0, 0.0, 0.2186], ["Ga", 0.1667, 0.3333, 0.2186], ["Ga", 0.3333, 0.6667, 0.2186], ["Ga", 0.3333, 0.1667, 0.2186], ["Ga", 0.5, 0.5, 0.2186], ["Ga", 0.6667, 0.8333, 0.2186], ["Ga", 0.5, 0.0, 0.2186], ["Ga", 0.6667, 0.3333, 0.2186], ["Ga", 0.8333, 0.6667, 0.2186], ["Ga", 0.8333, 0.1667, 0.2186], ["N", 0.1667, 0.6667, 0.2321], ["N", 0.3333, 1.0, 0.2321], ["N", 0.1667, 0.1667, 0.2321], ["N", 0.3333, 0.5, 0.2321], ["N", 0.5, 0.8333, 0.2321], ["N", 0.5, 0.3333, 0.2321], ["N", 0.6667, 0.6667, 0.2321], ["N", 0.8333, 1.0, 0.2321], ["N", 0.6667, 0.1667, 0.2321], ["N", 0.8333, 0.5, 0.2321], ["N", 0.0, 0.8333, 0.2321], ["N", 1.0, 0.3333, 0.2321], ["H", 0.3333, 1.0, 0.2535], ["H", 0.1667, 0.1667, 0.2535], ["H", 0.3333, 0.5, 0.2535], ["H", 0.5, 0.8333, 0.2535], ["H", 0.6667, 0.6667, 0.2535], ["H", 0.6667, 0.1667, 0.2535], ["H", 0.8333, 0.5, 0.2535], ["H", 0.0, 0.8333, 0.2535], ["H", 1.0, 0.3333, 0.2535], ["Si", 0.9156, 0.3391, 0.9415], ["Al", 0.394, 0.5935, 0.8858], ["N", 0.9156, 0.812, 0.6674], ["N", 0.511, 0.789, 0.8137], ["N", 0.885, 0.7015, 0.9604], ["N", 0.0161, 0.561, 0.8627], ["N", 0.6271, 0.2001, 0.8189], ["Si", 0.1618, 0.654, 0.9492], ["Si", 0.0981, 0.6432, 0.6497], ["Si", 0.5877, 0.9671, 0.7582], ["N", 0.8021, 0.8717, 0.822], ["N", 0.0018, 0.5002, 0.8138], ["Si", 0.2107, 0.9437, 0.7118], ["N", 0.0058, 0.1384, 0.9136], ["N", 0.1633, 0.462, 0.671], ["Si", 0.0812, 0.8428, 0.7915], ["Al", 0.5782, 0.4861, 0.7785], ["N", 0.6182, 0.9457, 0.7235], ["N", 0.5006, 0.3324, 0.909], ["Si", 0.911, 0.4469, 0.6992], ["Si", 0.6549, 0.4768, 0.636], ["Al", 0.3154, 0.8741, 0.7704], ["N", 0.8545, 0.1675, 0.9592], ["N", 0.8215, 0.6039, 0.6263], ["N", 0.2783, 0.6103, 0.9615], ["Si", 0.3002, 0.2287, 0.7004], ["Al", 0.6713, 0.3475, 0.905], ["N", 0.2584, 0.9988, 0.7907], ["N", 0.5308, 0.5147, 0.6258], ["N", 0.9817, 0.3708, 0.9058], ["N", 0.2912, 0.5168, 0.7931], ["Al", 0.1373, 0.3155, 0.9003], ["Si", 0.4103, 0.5137, 0.7225], ["Si", 0.1177, 0.5098, 0.8432], ["N", 0.7403, 0.2603, 0.9297], ["N", 0.0752, 0.5236, 0.6249], ["N", 0.2578, 0.7367, 0.6667], ["N", 0.0124, 0.2848, 0.7834], ["Si", 0.3155, 0.6194, 0.6696], ["N", 0.98, 0.5403, 0.7313], ["Si", 0.645, 0.3192, 0.8443], ["N", 0.4329, 0.7982, 0.7628], ["Si", 0.9299, 0.8813, 0.741], ["N", 0.705, 0.8199, 0.6318], ["N", 0.927, 0.2933, 0.6962], ["Si", 0.4859, 0.3381, 0.9452], ["Si", 0.927, 0.5806, 0.8344], ["N", 0.8057, 0.8903, 0.8852], ["N", 0.6092, 0.309, 0.6297], ["N", 0.0463, 0.8396, 0.7259], ["N", 0.5143, 0.0729, 0.7642], ["N", 0.034, 0.8921, 0.9141], ["N", 0.4041, 0.6645, 0.6371], ["Si", 0.3831, 0.0089, 0.9483], ["Si", 0.8048, 0.4603, 0.744], ["N", 0.0172, 0.059, 0.8592], ["N", 0.1621, 0.1912, 0.6778], ["Si", 0.4313, 0.6617, 0.7831], ["Si", 0.1734, 0.3584, 0.8042], ["N", 0.7539, 0.4921, 0.8422], ["N", 0.5002, 0.7705, 0.9004], ["N", 0.2904, 0.1089, 0.7253], ["Si", 0.854, 0.6383, 0.6615], ["Si", 0.6882, 0.9261, 0.8127], ["N", 0.7234, 0.0057, 0.7804], ["N", 0.4232, 0.442, 0.9599], ["N", 0.3067, 0.1666, 0.6294], ["N", 0.8335, 0.5205, 0.9107], ["Si", 0.4727, 0.9101, 0.8963], ["N", 0.2483, 0.2695, 0.8769], ["N", 0.4584, 0.9261, 0.8601], ["Si", 0.8255, 0.7519, 0.8048], ["N", 0.1283, 0.7392, 0.7736], ["N", 0.4901, 0.2885, 0.7816], ["Si", 0.8413, 0.9633, 0.8522], ["Al", 0.4225, 0.7967, 0.7217], ["Si", 0.6047, 0.4026, 0.6947], ["N", 0.7823, 0.3417, 0.7714], ["Si", 0.8558, 0.1705, 0.6708], ["N", 0.504, 0.5323, 0.8699], ["N", 0.5066, 0.5948, 0.7561], ["N", 0.7441, 0.8395, 0.9403], ["N", 0.925, 0.0379, 0.7351], ["Al", 0.6093, 0.536, 0.841], ["Si", 0.4153, 0.777, 0.8425], ["N", 0.5301, 0.0101, 0.9609], ["N", 0.2148, 0.9565, 0.6755], ["N", 0.6811, 0.2436, 0.873], ["N", 0.2127, 0.8413, 0.9582], ["Si", 0.0925, 0.7173, 0.7389], ["N", 0.738, 0.3866, 0.711], ["Si", 0.677, 0.859, 0.9097], ["Si", 0.7694, 0.9459, 0.7149], ["N", 0.1285, 0.3169, 0.9596], ["N", 0.4556, 0.2624, 0.6801], ["N", 0.3996, 0.6418, 0.7022], ["Si", 0.2992, 0.8952, 0.6534], ["N", 0.6553, 0.6142, 0.806], ["N", 0.2794, 0.4761, 0.9127], ["N", 0.5488, 0.4917, 0.7148], ["Si", 0.148, 0.2214, 0.8478], ["Si", 0.8241, 0.5398, 0.9464], ["Al", 0.3632, 0.2033, 0.8138], ["N", 0.9617, 0.5775, 0.6733], ["Si", 0.0774, 0.9069, 0.6524], ["N", 0.7439, 0.037, 0.8419], ["Si", 0.6809, 0.0957, 0.9426], ["N", 0.7672, 0.79, 0.7234], ["N", 0.3519, 0.9508, 0.9133], ["N", 0.2148, 0.2321, 0.8142], ["N", 0.6883, 0.5262, 0.6702], ["N", 0.2715, 0.8352, 0.7256], ["N", 0.6616, 0.0195, 0.9091], ["N", 0.9664, 0.7396, 0.8195], ["N", 0.0032, 0.0047, 0.9633], ["N", 0.0195, 0.0115, 0.6336], ["N", 0.8135, 0.003, 0.6786], ["Al", 0.3682, 0.1276, 0.7599], ["Si", 0.0074, 0.1474, 0.9492], ["Si", 0.9321, 0.3773, 0.7894], ["Si", 0.8494, 0.9108, 0.6527], ["N", 0.938, 0.8522, 0.7764], ["Si", 0.4558, 0.1894, 0.6461], ["Si", 0.9037, 0.8503, 0.9446], ["N", 0.4473, 0.0233, 0.6385], ["Si", 0.1636, 0.8486, 0.9199], ["N", 0.8942, 0.2312, 0.6379], ["Si", 0.4262, 0.3568, 0.878], ["Si", 0.9862, 0.5372, 0.8975], ["Al", 0.1231, 0.3215, 0.6964], ["Si", 0.6616, 0.6282, 0.7353], ["Si", 0.9849, 0.9969, 0.8941], ["Si", 0.2881, 0.4661, 0.9472], ["N", 0.272, 0.3531, 0.7191], ["N", 0.4798, 0.3027, 0.8461], ["Si", 0.6115, 0.2236, 0.7845], ["N", 0.122, 0.6761, 0.9155], ["N", 0.9735, 0.5017, 0.9595], ["N", 0.7394, 0.5593, 0.7555], ["Si", 0.0721, 0.3835, 0.6404], ["N", 0.6614, 0.4155, 0.9602], ["N", 0.1356, 0.8104, 0.6318], ["N", 0.2876, 0.6274, 0.8541], ["Al", 0.6158, 0.0862, 0.8482], ["Si", 0.5542, 0.6676, 0.6362], ["N", 0.3845, 0.161, 0.9585], ["Al", 0.7985, 0.2081, 0.8947], ["N", 0.1017, 0.3491, 0.8396], ["Si", 0.1748, 0.1878, 0.6423], ["Al", 0.9063, 0.1099, 0.768], ["N", 0.1613, 0.3136, 0.6254]]}, "definitions": "The barrier for holes is the channel's valence edge less the insulator's, and that for electrons is the insulator's conduction edge less the channel's. By our own rule, the glass's valence edge passes over one filled level for every 20 anions, which in oxides usually puts it 0.2 to 0.7 eV under the highest, and with nitrogen can put it further. Its conduction edge passes over up to as many empty levels that are spread over fewer than ten atoms.", "run_times": ["r²SCAN and HSE06 on the channel's crystal (4 atoms): 11 s on 16 vCPUs (Intel Xeon).", "melt, quench and vibrations of the glass with PET-MAD, 6 runs (136 atoms): 3,605 to 3,691 s each on 4 vCPUs (AMD EPYC).", "r²SCAN relaxation of the glass in the DFT code, 5 runs (136 atoms): 85 to 642 s each on 16 vCPUs (AMD EPYC, Intel Xeon).", "levels of the glass in the DFT code, once with HSE06 and twice with dielectric-dependent PBE0, 5 runs (136 atoms): 170 to 253 s each on 16 vCPUs (AMD EPYC).", "r²SCAN relaxation of the glass in the DFT code, with no result: 170 s on 16 vCPUs (AMD EPYC).", "melt and quench of the insulator on the channel with PET-MAD, 10 runs (319 atoms): 1,586 to 2,080 s each on 16 vCPUs (AMD EPYC).", "r²SCAN relaxation of the stack in the DFT code, 10 runs (409 atoms): 298 to 858 s each on 16 vCPUs (Intel Xeon)."]}